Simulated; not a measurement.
{"formula": "MnPd3O8", "space_group": "R-3m", "property": "orbital make-up of the electronic states", "method": {"name": "r²SCAN, with Löwdin's projections of the states", "program": "our DFT code", "known_error": "In our tests on 61 crystals, our DFT code and VASP agreed within 0.05 eV on a centre and 1 point on a share nine times in ten, but another choice of orbitals often changes a share by 10 to 60% of itself, and typically moves a centre by 0.1 eV, or by 0.3 for an early metal's d and 0.7 for a metal's p."}, "notes": ["Our DFT code projects the states on free atoms' orbitals, made orthogonal by Löwdin's method, and our own script averages over energy, so counts and shares are approximate.", "A shell's centre is the mean energy of the middle 80% of its filled states, over all its element's atoms, and its marks are the means around their 10% and 90% points. Its count includes its share of the bonds, so a formally empty shell has one too.", "What a shell has below the lowest energy that is counted, as in the 2s bands of N, O and F, is left out, so its count can be short.", "Energies are from the valence-band top, and states are counted down to −12 eV. A shell may have gaps between its marks, so its centre is a mean and needn't be a level. Weight in a distant band can pull a mark far out, and the centre too.", "The shares of the highest filled and the lowest empty state are means over any states that are degenerate with them. Those within 0.3 eV can differ, since a flatter band nearby can outweigh that state.", "The rest of the states lies in shells that aren't named, such as most elements' outer s, or in no orbital, as between the atoms. Most metals' empty p shells aren't projected on, so their neighbours' counts and shares take in part of that weight.", "The remaining notes are on the crystal's structure and ground state.", "r²SCAN can choose the wrong magnetic order, or give one to a crystal that really has none."], "caution": "The crystal's structure or ground state is in some doubt; see the notes after the results.", "structure": {"cell": {"a": 6.061, "c": 14.107}, "sites": [["Mn", "3a", 0, 0, 0], ["Pd", "9d", 0.5, 0, 0.5], ["O", "6c", 0, 0, 0.2365], ["O", "18h", 0.1422, 0.8578, 0.0836]], "relaxed_in": "r²SCAN", "starting_structure": "a calculated one, made by putting other elements into a structure from the Materials Project or the Crystallography Open Database and relaxing it with the learned potential PET-OMat"}, "values": {"filled_shells": {"Mn 3d": {"electrons_per_atom": 4.8, "centre_eV": -3.06, "lower_mark_eV": -5.6, "upper_mark_eV": -0.7}, "Pd 4d": {"electrons_per_atom": 7.9, "centre_eV": -3.44, "lower_mark_eV": -6.0, "upper_mark_eV": -0.6}, "O 2p": {"electrons_per_atom": 4.7, "centre_eV": -2.97, "lower_mark_eV": -5.8, "upper_mark_eV": -0.5}}, "shares_within_0.3_eV_of_the_valence_band_top_percent": {"O 2p": 59, "Pd 4d": 34, "Mn 3d": 4, "the rest": 4}, "shares_within_0.3_eV_of_the_conduction_band_bottom_percent": {"Pd 4d": 41, "O 2p": 41, "Mn 3d": 10, "the rest": 7}, "shares_of_the_highest_filled_state_percent": {"O 2p": 53, "Pd 4d": 43, "the rest": 5}, "shares_of_the_lowest_empty_state_percent": {"Pd 4d": 46, "O 2p": 39, "Mn 3d": 6, "the rest": 9}}, "ground_state": {"method": "r²SCAN", "program": "our DFT code", "energy_above_hull_meV_per_atom": 45, "magnetic_order": "antiferromagnetic"}, "notes_on_the_results": {"notes": ["The remaining notes are on the crystal's structure and ground state.", "Without a U, the gap in r²SCAN of a compound with moments on an open d shell can be several times too narrow."]}, "run_times": {"this_property": ["Our DFT code, r²SCAN single point with density of states (24 atoms, 5×5×5 k-mesh, 11×11×11 k-mesh for the density of states, spin-polarised): 80 s on 16 vCPUs (AMD EPYC)."]}}